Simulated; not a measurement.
{"formula": "LaRhPdSnSb", "space_group": "P4/nmm", "property": "electric field gradients and quadrupole couplings", "method": {"name": "r²SCAN", "program": "our DFT code", "known_error": "In our tests on 74 crystals, 83 quadrupole couplings of various elements lay typically 10% from the measured ones, and within 25% four times in five, though small ones can be far off."}, "notes": ["The gradients are for atoms at rest. Vzz is the tensor's principal value of largest size. A coupling is the size of eQVzz/h, for the isotope's tabulated quadrupole moment Q (Stone, IAEA, INDC(NDS)-0833, 2021).", "Spin–orbit coupling is left out, which can move the gradients at and beside Sn and Sb. In our tests it moved some heavy elements' by next to nothing, and Bi's in Bi₂Se₃ by over half.", "The gradient at Pd is what is left of large parts that cancel. In our repeats of gradients over 0.3 × 10²¹ V/m² that passed our other checks, our DFT code's and VASP's sizes differed by over a quarter at 3 of 36 sites of Pd and 12 of 55 of Pt."], "caution": "Some of these results are doubtful; see the notes after them.", "structure": {"origin_choice": 2, "cell": {"a": 4.565, "c": 10.671}, "sites": [["La", "2c", 0.25, 0.25, 0.2443], ["Rh", "2c", 0.25, 0.25, 0.6249], ["Pd", "2a", 0.75, 0.25, 0], ["Sn", "2b", 0.75, 0.25, 0.5], ["Sb", "2c", 0.25, 0.25, 0.8641]], "relaxed_in": "r²SCAN", "starting_structure": "a calculated one from the Open Quantum Materials Database"}, "values": {"sites": {"La": {"Vzz_1e21_V_per_m2": 3.86, "asymmetry": 0.0, "isotope": "139La", "quadrupole_coupling_size_MHz": 19.2, "highest_NQR_line_MHz": 4.12}, "Rh": {"Vzz_1e21_V_per_m2": -0.5, "asymmetry": 0.0}, "Pd": {"Vzz_1e21_V_per_m2": 0.63, "asymmetry": 0.0, "isotope": "105Pd", "quadrupole_coupling_size_MHz": 10.1, "highest_NQR_line_MHz": 3.02}, "Sn": {"Vzz_1e21_V_per_m2": -6.58, "asymmetry": 0.0}, "Sb": {"Vzz_1e21_V_per_m2": 1.03, "asymmetry": 0.0, "Vzz_axis": "along c (towards a neighbouring Rh)", "isotope": "121Sb", "quadrupole_coupling_size_MHz": 13.5, "highest_NQR_line_MHz": 4.06}}}, "ground_state": {"method": "r²SCAN", "program": "our DFT code", "energy_above_hull_meV_per_atom": 7, "magnetic_order": "none"}, "notes_on_the_results": {"notes": ["At Sb, a coarser mesh of k-points changes the gradient by 7%.", "By Löwdin's projections, Sb's p orbital along the axis of Vzz holds 1.14 electrons, and the two across it 1.21 each on average. These counts move charge from anions to cations, so they compare only between sites with like neighbours, and to about 0.03 electron. In our tests an imbalance of under 0.2 electron followed the gradient poorly.", "At La, Rh, Pd and Sn, a coarser mesh of k-points may change the gradient by up to a quarter, or by 0.04 × 10²¹ V/m² where it is small."]}, "run_times": {"this_property": ["Our DFT code, r²SCAN single point with electric field gradients (10 atoms, 1,800 k-points): 15 s on 16 vCPUs (AMD EPYC).", "Our DFT code, r²SCAN single point with electric field gradients (10 atoms, 784 k-points): 34 s on 4 vCPUs (AMD EPYC).", "Our DFT code, r²SCAN single point (10 atoms, 384 k-points): 33 s on 4 vCPUs (AMD EPYC).", "Together these used 8.5 vCPU-minutes."]}}